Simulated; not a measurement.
{"formula": "MoSCl3", "space_group": "C2/c", "property": "magnetic ground state among collinear orders", "method": {"name": "r²SCAN+U+rVV10 (U = 2.7 eV on Mo)", "program": "dft", "known_error": "On oxides and halides with a U in our tests, it told rightly whether a magnet has a net moment or is an antiferromagnet in 158 of 184, missed measured ordered moments by 0.3 μB on average, and gave an order to 10 of 11 that really have none. Its competing phases and elements may have used one too. Put on one zero, their energies agreed within 0.13 meV per atom in nine of ten, but about one magnetic run in fifty ended in another state."}, "notes": ["The moments are spins alone, and a site's is that within a sphere whose radius is about 0.4 of its atom's shortest bond. That holds only a third to three quarters of a 4d or 5d ion's spin.", "A label such as Cl3 counts that element's sites, in the structure's order."], "caution": "Some of these results are doubtful; see the notes after them.", "structure": {"cell": {"a": 16.476, "b": 6.356, "c": 12.328, "beta": 132.03}, "sites": [["Mo", "8f", 0.0362, 0.101, 0.393], ["S", "8f", 0.0775, 0.3745, 0.2926], ["Cl", "8f", 0.0589, 0.2226, 0.0242], ["Cl", "8f", 0.1275, 0.098, 0.8308], ["Cl", "8f", 0.1976, 0.2201, 0.6213]], "relaxed_in": "r²SCAN+U+rVV10 (U = 2.7 eV on Mo)", "starting_structure": "a measured one from the Crystallography Open Database"}, "values": {"magnetic_order": "antiferromagnetic", "kind_of_order_is_decided_in_this_method": true, "net_moment_μB_per_formula_unit": 0.0, "site_moments_μB": {"Mo": [1.39, -1.39], "Cl3": [0.04, -0.04]}, "list_of_orders": [{"order": "the ground state's order (spins opposed in all of the Mo–Mo pairs at 2.87 Å, none at 3.77 Å and half at 5.94 Å)", "energy_meV_per_magnetic_atom": -307}, {"order": "spins opposed in all of the Mo–Mo pairs at 2.87 Å, none at 3.77 Å and all at 5.94 Å", "energy_meV_per_magnetic_atom": -306}, {"order": "spins opposed in all of the Mo–Mo pairs at 2.87 Å, none at 3.77 Å and none at 5.94 Å", "energy_meV_per_magnetic_atom": -305}, {"order": "spins opposed in all of the Mo–Mo pairs at 2.87 Å, all at 3.77 Å and all at 5.94 Å", "energy_meV_per_magnetic_atom": -303}, {"order": "parallel spins (0.8 μB on Mo)", "energy_meV_per_magnetic_atom": 0}]}, "ground_state": {"method": "r²SCAN+U+rVV10", "program": "dft", "energy_above_hull_meV_per_atom": 147}, "notes_on_the_results": {"notes": ["By their coarse meshes of k-points, the list's energies can be several meV off.", "Spins are opposed in all of the Mo–Mo pairs at 2.87 Å and in none at 3.77 Å.", "This is the lowest state found from 22 collinear starts. The list's distances and energies, per Mo, are from rougher runs with fewer k-points, on one structure close to the final one. With the two compared states relaxed and with the full k-points, this state lies 186 meV per Mo below parallel spins. The list leaves out further states, from −303 up.", "Parallel spins gain 16.4 meV per Mo when they are relaxed from the opposed order's symmetrised structure and larger moments. That shifts atoms by up to 0.16 Å, and the gain includes any tilts or other moves that come with it. The comparison of the orders is with that state.", "The electrons with a U may settle in several states, and this is the lowest that a search found in this cell.", "The gap in r²SCAN+U+rVV10 may be too narrow, but a U on Mo or W can also open a gap in a crystal that is really a metal.", "A U works against bonds between atoms of Mo or W, and favours moments in their place: in our tests with r²SCAN, it removed the pairs of MoO₂'s measured structure, and took the real La₂Mo₂O₇ from 9 to 67 meV per atom above the hull. Here such atoms have moments and lie near enough to bond, so those moments, the structure and any gap may be false, and the crystal may seem more stable than it is."]}}